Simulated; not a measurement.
{"material": "amorphous Y₀.₇Ge₀.₃O₁.₆₅ on GaN", "family": "amorphous insulators on GaN and silicon carbide", "design": {"channel": "GaN", "host": "Y", "guest": "Ge", "share": 0.3, "nitrogen": 0}, "what": "one cell of amorphous Y₀.₇Ge₀.₃O₁.₆₅", "formula": "Y28Ge12O66", "method": "Quenched from the melt with the learned potential PET-MAD, which also gave the vibrations, and relaxed with its cell in r²SCAN (our DFT code). The gap with vibrations is from one snapshot, so its difference from the gap at rest is noisy. A gap is at Γ. It passes over one filled level for every 20 anions, and up to as many empty ones that are spread over fewer than ten atoms. The optical permittivity is from r²SCAN in VASP.", "check_against_measurements": {"summary": "Barriers for holes were compared with 18 photoemission values from three groups, mostly of simple oxides on GaN. A change of insulator within one group's values was 0.63 eV off, against 1.03 eV for predicting no change, but among the metal oxides alone it was hardly better than predicting no change. Barriers for electrons failed the same check (1.6 eV off, no better than no change), and oxynitrides, the interface's own dipole and the other properties are unchecked.", "properties": {"barrier for holes": {"bar": "missed, with an error in a change of 0.63 eV, where 0.5 was allowed and predicting no change gives 1.03", "least_change_taken_as_resolved": "0.65 eV"}}, "failed": {"barrier for electrons": "an error in a change of 1.63 eV, against a bar of 0.50 and 1.60 for predicting no change"}}, "known_limit": "Against 12 measured cases on GaN and SiC, ten of this method's conduction edges were within about 0.8 eV, as often high as low. MgO's was about 3 eV too low, and that of an oxide of Al and Ti 1.5 eV too high. So a change in the barrier for electrons between insulators was no better than predicting none.", "caveats": ["By our own rule, a cell is partly crystallised if its cations' strongest Bragg peak is over half a perfect crystal's. Glassy ones have 0.15 to 0.4 of it, and some lie between.", "The hybrid's gaps of these glasses can miss those of real films by about 2 eV either way. Silica's is 9.9 eV against a measured 8.9 (Afanas'ev and Stesmans, 2000), and MgO's barriers on GaN are 2.3 eV for holes and 0.1 for electrons, against a measured 1.2 and 2.8 (Supardan and colleagues, 2019)."], "quench_ps": 13.8, "partly_crystallised": false, "density_g_cm3": 4.641, "optical_permittivity_zz": 3.359, "gap_ev": {"r2scan": 4.009, "hse06": 5.046, "dielectric_dependent_pbe0": 6.232, "dielectric_dependent_pbe0_with_vibrations": 5.928}, "cations": {"Ge": {"anions_around": 4.083, "median_bond_angstrom": 1.756}, "Y": {"anions_around": 6.464, "median_bond_angstrom": 2.318}}, "largest_force_left_ev_angstrom": 0.039, "structure_from_learned_potential": {"lattice_angstrom": [[11.66, 0.0, 0.0], [0.0, 11.66, 0.0], [0.0, 0.0, 11.66]], "sites_fractional": [["Ge", 0.3105, 0.7892, 0.0546], ["O", 0.1513, 0.0951, 0.8118], ["O", 0.8554, 0.1457, 0.1771], ["Ge", 0.9912, 0.4562, 0.7509], ["Y", 0.1245, 0.0172, 0.509], ["O", 0.0376, 0.3163, 0.7761], ["O", 0.997, 0.5332, 0.8807], ["Y", 0.1186, 0.9397, 0.9145], ["O", 0.4875, 0.1684, 0.7235], ["O", 0.4852, 0.9243, 0.7799], ["O", 0.8668, 0.678, 0.677], ["O", 0.4491, 0.7697, 0.9907], ["O", 0.6991, 0.9631, 0.8839], ["O", 0.0372, 0.9398, 0.0821], ["Y", 0.9711, 0.7721, 0.2028], ["Ge", 0.2369, 0.524, 0.7054], ["Y", 0.4495, 0.3443, 0.7684], ["O", 0.5998, 0.3532, 0.4536], ["Ge", 0.3446, 0.1274, 0.0007], ["Y", 0.1656, 0.9945, 0.2124], ["O", 0.8382, 0.1883, 0.4175], ["Ge", 0.2829, 0.7648, 0.6029], ["Y", 0.8415, 0.9623, 0.0264], ["Y", 0.638, 0.1531, 0.1504], ["O", 0.23, 0.1568, 0.093], ["O", 0.7466, 0.9211, 0.6389], ["O", 0.666, 0.1223, 0.5387], ["Y", 0.8105, 0.8233, 0.7906], ["O", 0.9472, 0.6551, 0.374], ["O", 0.7237, 0.5179, 0.8859], ["O", 0.803, 0.448, 0.3812], ["O", 0.3295, 0.3413, 0.3938], ["Y", 0.635, 0.0516, 0.7216], ["Y", 0.8551, 0.5916, 0.0121], ["O", 0.1343, 0.4867, 0.3025], ["Y", 0.7432, 0.651, 0.3573], ["O", 0.7528, 0.2004, 0.995], ["O", 0.2968, 0.6561, 0.1308], ["O", 0.6634, 0.3177, 0.2106], ["Y", 0.6074, 0.8055, 0.5635], ["Ge", 0.6907, 0.8955, 0.2596], ["O", 0.8192, 0.6191, 0.1915], ["Ge", 0.668, 0.4021, 0.3279], ["Y", 0.4865, 0.6438, 0.1982], ["Y", 0.969, 0.1324, 0.7631], ["Y", 0.7496, 0.2913, 0.558], ["O", 0.6071, 0.7708, 0.251], ["Y", 0.2089, 0.6527, 0.3171], ["O", 0.3263, 0.9951, 0.9284], ["O", 0.0097, 0.0431, 0.3418], ["Y", 0.162, 0.5678, 0.9955], ["Y", 0.8478, 0.9911, 0.4935], ["Ge", 0.9356, 0.1697, 0.3086], ["O", 0.1812, 0.3984, 0.0687], ["Y", 0.9532, 0.4839, 0.2556], ["O", 0.2628, 0.6741, 0.7314], ["O", 0.0901, 0.5251, 0.6523], ["O", 0.0161, 0.2877, 0.2648], ["O", 0.2218, 0.132, 0.3455], ["O", 0.3356, 0.2309, 0.8898], ["O", 0.9455, 0.9578, 0.8451], ["O", 0.9862, 0.0994, 0.586], ["O", 0.8841, 0.3967, 0.0823], ["O", 0.2351, 0.4566, 0.839], ["O", 0.4624, 0.1523, 0.3789], ["O", 0.1321, 0.823, 0.2812], ["O", 0.7324, 0.844, 0.4139], ["O", 0.9935, 0.8773, 0.5258], ["O", 0.0292, 0.6149, 0.1134], ["Y", 0.1999, 0.3251, 0.2414], ["O", 0.4849, 0.5443, 0.8304], ["O", 0.9868, 0.1923, 0.974], ["Y", 0.712, 0.5653, 0.6874], ["Y", 0.3385, 0.0546, 0.7345], ["O", 0.8354, 0.8957, 0.218], ["O", 0.3831, 0.6117, 0.3538], ["O", 0.8551, 0.4274, 0.6909], ["O", 0.321, 0.9063, 0.1439], ["O", 0.2411, 0.9047, 0.6357], ["O", 0.851, 0.7762, 0.9785], ["O", 0.6448, 0.0342, 0.3176], ["O", 0.6294, 0.3835, 0.6921], ["O", 0.7816, 0.1863, 0.7279], ["O", 0.2038, 0.7683, 0.9505], ["Ge", 0.8813, 0.2493, 0.0628], ["Y", 0.4576, 0.7291, 0.7964], ["O", 0.3502, 0.4614, 0.6291], ["O", 0.5741, 0.5523, 0.071], ["O", 0.1923, 0.6995, 0.5056], ["O", 0.659, 0.9608, 0.1142], ["Y", 0.155, 0.282, 0.9236], ["O", 0.2817, 0.1414, 0.5662], ["Y", 0.7362, 0.3233, 0.8425], ["Ge", 0.5637, 0.0661, 0.445], ["Y", 0.5313, 0.9418, 0.9714], ["Ge", 0.5786, 0.4981, 0.9384], ["O", 0.5038, 0.9574, 0.5237], ["O", 0.4846, 0.115, 0.0508], ["O", 0.6348, 0.6175, 0.5225], ["O", 0.5906, 0.5306, 0.3101], ["Ge", 0.3283, 0.1967, 0.4345], ["O", 0.6373, 0.7298, 0.7468], ["O", 0.429, 0.7352, 0.5991], ["Y", 0.4649, 0.4985, 0.4701], ["Y", 0.0002, 0.6981, 0.5451], ["O", 0.5647, 0.3482, 0.9227]]}, "structure_after_r2scan": {"lattice_angstrom": [[11.672, -0.238, 0.042], [-0.238, 11.556, 0.139], [0.042, 0.139, 11.723]], "sites_fractional": [["Ge", 0.3093, 0.791, 0.0525], ["O", 0.1539, 0.1018, 0.8113], ["O", 0.848, 0.1522, 0.1854], ["Ge", 0.9871, 0.4616, 0.7605], ["Y", 0.1296, 0.0135, 0.5025], ["O", 0.0092, 0.3192, 0.8088], ["O", 0.9922, 0.5493, 0.8807], ["Y", 0.1195, 0.9443, 0.9191], ["O", 0.4906, 0.1623, 0.7315], ["O", 0.4857, 0.9169, 0.7745], ["O", 0.8661, 0.6837, 0.6737], ["O", 0.4483, 0.7696, 0.9913], ["O", 0.701, 0.9652, 0.879], ["O", 0.0374, 0.932, 0.0856], ["Y", 0.9727, 0.7756, 0.2092], ["Ge", 0.2357, 0.5192, 0.7111], ["Y", 0.4581, 0.3406, 0.7683], ["O", 0.5882, 0.3548, 0.4597], ["Ge", 0.3496, 0.128, 0.9939], ["Y", 0.1662, 0.0007, 0.2097], ["O", 0.8427, 0.1836, 0.4266], ["Ge", 0.286, 0.7606, 0.6045], ["Y", 0.8413, 0.9608, 0.0235], ["Y", 0.6402, 0.1556, 0.143], ["O", 0.2318, 0.1489, 0.083], ["O", 0.7466, 0.9232, 0.6361], ["O", 0.6543, 0.1263, 0.5339], ["Y", 0.8098, 0.8237, 0.7885], ["O", 0.9402, 0.6549, 0.3771], ["O", 0.7302, 0.5162, 0.8817], ["O", 0.7942, 0.4407, 0.3836], ["O", 0.3353, 0.348, 0.3936], ["Y", 0.6368, 0.0508, 0.7166], ["Y", 0.8491, 0.5938, 0.0164], ["O", 0.1311, 0.4954, 0.3083], ["Y", 0.7398, 0.6525, 0.3561], ["O", 0.7638, 0.1993, 0.9913], ["O", 0.2941, 0.6568, 0.1316], ["O", 0.6494, 0.3162, 0.2151], ["Y", 0.6071, 0.8048, 0.5607], ["Ge", 0.6895, 0.898, 0.2567], ["O", 0.8167, 0.6155, 0.1947], ["Ge", 0.6556, 0.4, 0.3307], ["Y", 0.4877, 0.6413, 0.1896], ["Y", 0.9728, 0.1313, 0.7583], ["Y", 0.7461, 0.2949, 0.5524], ["O", 0.6051, 0.7693, 0.2508], ["Y", 0.2146, 0.6614, 0.3186], ["O", 0.3301, 0.9965, 0.92], ["O", 0.007, 0.044, 0.3396], ["Y", 0.1531, 0.5706, 0.9979], ["Y", 0.8542, 0.9885, 0.494], ["Ge", 0.9333, 0.1707, 0.3119], ["O", 0.1783, 0.4004, 0.0754], ["Y", 0.9486, 0.4855, 0.2593], ["O", 0.2634, 0.6709, 0.7355], ["O", 0.0912, 0.5173, 0.656], ["O", 0.0148, 0.2934, 0.2708], ["O", 0.2211, 0.1393, 0.3428], ["O", 0.3392, 0.2423, 0.8931], ["O", 0.9479, 0.959, 0.846], ["O", 0.9982, 0.0943, 0.5863], ["O", 0.8902, 0.3963, 0.0832], ["O", 0.2211, 0.4572, 0.8468], ["O", 0.4606, 0.1494, 0.3679], ["O", 0.1333, 0.8307, 0.2917], ["O", 0.7316, 0.8475, 0.4107], ["O", 0.9959, 0.8739, 0.523], ["O", 0.0249, 0.6207, 0.1168], ["Y", 0.1975, 0.3381, 0.2502], ["O", 0.4902, 0.5367, 0.8343], ["O", 0.997, 0.1761, 0.9965], ["Y", 0.7121, 0.5658, 0.686], ["Y", 0.3403, 0.0482, 0.7285], ["O", 0.833, 0.8914, 0.2119], ["O", 0.3861, 0.6175, 0.3507], ["O", 0.8572, 0.4346, 0.6881], ["O", 0.3156, 0.9094, 0.1381], ["O", 0.2446, 0.9004, 0.6313], ["O", 0.8396, 0.7764, 0.9738], ["O", 0.6432, 0.0359, 0.3111], ["O", 0.6347, 0.3801, 0.6924], ["O", 0.7858, 0.1862, 0.7192], ["O", 0.2022, 0.7708, 0.9502], ["Ge", 0.8897, 0.2478, 0.0654], ["Y", 0.4594, 0.7231, 0.7976], ["O", 0.3481, 0.4579, 0.6376], ["O", 0.5861, 0.5555, 0.0659], ["O", 0.1949, 0.6954, 0.5076], ["O", 0.6589, 0.9619, 0.1104], ["Y", 0.1566, 0.2798, 0.9334], ["O", 0.2905, 0.1392, 0.5607], ["Y", 0.7472, 0.321, 0.837], ["Ge", 0.5604, 0.0643, 0.4363], ["Y", 0.5335, 0.9442, 0.966], ["Ge", 0.5869, 0.4906, 0.9389], ["O", 0.4998, 0.9478, 0.5108], ["O", 0.4873, 0.1133, 0.0456], ["O", 0.6326, 0.6171, 0.5214], ["O", 0.5857, 0.5302, 0.3086], ["Ge", 0.3337, 0.1997, 0.4286], ["O", 0.6371, 0.7276, 0.7438], ["O", 0.4297, 0.7257, 0.5991], ["Y", 0.4616, 0.5053, 0.4719], ["Y", 0.001, 0.6941, 0.5446], ["O", 0.5748, 0.3398, 0.9243]]}, "run_times": ["r²SCAN and HSE06 on the channel's crystal in our DFT code (4 atoms): 11 s on 16 vCPUs (Intel Xeon).", "melt, quench and vibrations of the glass with PET-MAD, 6 runs (106 atoms): 1,936 to 2,156 s each on 4 vCPUs (AMD EPYC).", "r²SCAN relaxation of the glass in our DFT code, 6 runs (106 atoms): 194 to 884 s each on 16 vCPUs (Intel Xeon).", "levels of the glass in our DFT code, once with HSE06 and twice with dielectric-dependent PBE0, 6 runs (106 atoms): 244 to 779 s each on 16 vCPUs (AMD EPYC, Intel Xeon).", "melt and quench of the insulator on the channel with PET-MAD, 10 runs (283 atoms): 677 to 1,886 s each on 16 vCPUs (AMD EPYC, Intel Xeon).", "r²SCAN relaxation of the stack in our DFT code, 10 runs (373 atoms): 319 to 857 s each on 16 vCPUs (AMD EPYC, Intel Xeon)."]}